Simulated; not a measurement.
{"formula": "Fe2IrBr8", "space_group": "Cm", "property": "relaxed structure and formation energy", "method": {"name": "r²SCAN+U+rVV10 (U = 2.5 eV on Fe)", "program": "dft", "known_error": "On oxides and halides with a U in our tests, it missed measured formation enthalpies by 0.03 eV per atom and volumes by 2% on average. Its competing phases and elements may have used any of our builds. Put on one zero, their energies agreed within 0.13 meV per atom in nine of ten, but about one magnetic run in fifty ended in another state."}, "notes": ["A learned potential took the relaxation's first steps, and DFT finished it. No distortion of lower symmetry was looked for, except any that an order of spins or orbitals brings, so the crystal may be unstable against one.", "The values with spin–orbit coupling rest on a further run, with no atom moved and the spins started along c. All the others leave it out.", "The hull is built from a list of measured and predicted phases of these elements, in the same method. Most of those were relaxed by a learned potential and then loosely by DFT, which in a few left the potential's cell as it was.", "The energies of the metals with a U, and of O₂, F₂ and Cl₂, each have a shift that is fitted to measured formation enthalpies.", "A label such as Fe1 counts that element's sites, in the structure's order.", "The formation energy is relative to Fe's fitted energy, fcc Ir and solid Br₂.", "Our list of phases has no other structure of this formula, so none was compared.", "Its gap is called direct or indirect in the zone of the magnetic cell, which is twice as large as the crystal's primitive cell and folds its bands.", "In our tests on five chlorides and bromides, the gap in r²SCAN with a U was up to 1.5 eV too narrow.", "r²SCAN+U+rVV10 can choose the wrong magnetic order, or give one to a crystal that really has none.", "With a U, an order of the d orbitals can distort a crystal far more than it really does."], "caution": "Some of these results are doubtful; see the notes after them.", "structure": {"cell": {"a": 13.505, "b": 7.494, "c": 6.301, "beta": 90.12}, "sites": [["Fe", "2a", 0, 0, 0], ["Fe", "2a", 0.3238, 0, 0.8458], ["Ir", "2a", 0.1507, 0, 0.4201], ["Br", "2a", 0.3135, 0, 0.2345], ["Br", "2a", 0.4911, 0, 0.7457], ["Br", "2a", 0.8347, 0, 0.087], ["Br", "2a", 0.9902, 0, 0.6169], ["Br", "4b", 0.0843, 0.2401, 0.1793], ["Br", "4b", 0.2211, 0.2313, 0.6588]], "relaxed_in": "r²SCAN+U+rVV10 (U = 2.5 eV on Fe)", "before_relaxation": {"source": "a calculated one from the Open Quantum Materials Database", "space_group": "C2/m", "cell": {"a": 14.544, "b": 8.251, "c": 6.396, "beta": 92.07}, "sites": [["Fe", "4i", 0.1554, 0, 0.4278], ["Ir", "2a", 0, 0, 0], ["Br", "4i", 0.147, 0, 0.8016], ["Br", "4i", 0.3097, 0, 0.3601], ["Br", "8j", 0.0703, 0.2125, 0.2384]]}}, "values": {"formation_energy_eV_per_atom": -0.51, "energy_above_hull_meV_per_atom": 98, "band_gap_eV": 0.94, "gap_is_direct": true, "least_direct_gap_eV": 0.94, "density_g_per_cm3": 4.91, "volume_Å3_per_atom": 28.98, "magnetic_order": "antiferromagnetic", "kind_of_order_is_decided_in_this_method": true, "net_moment_μB_per_formula_unit": 0.0, "formation_energy_with_spin_orbit_eV_per_atom": -0.508, "band_gap_with_spin_orbit_eV": 0.87, "dimensions_of_bonding": 1, "is_polar": true, "nearest_neighbours_Å": {"Fe–Br": 2.3, "Ir–Br": 2.48}, "neighbours": {"Fe1": "4 Br (1 at 2.30, 2 at 2.41 and 1 at 2.42 Å) [FeBr₄ tetrahedron, angles 97 to 120°]", "Fe2": "4 Br (1 at 2.35, 1 at 2.45 and 2 at 2.51 Å) [FeBr₄ tetrahedron, angles 87 to 116°]", "Ir": "6 Br at 2.48 to 2.52 Å [IrBr₆ octahedron]", "Br1, Br4, Br5 and Br6": "1 Fe at 2.41 to 2.51 Å and 1 Ir at 2.48 to 2.52 Å (Fe–Br–Ir 85 to 121°)", "Br2 and Br3": "1 Fe at 2.30 to 2.35 Å"}, "shortest_distances_of_other_pairs_Å": {"Fe–Ir": 3.34}, "lowest_mixture_of_other_formulas": [{"formula": "FeBr3", "space_group": "R-3", "share_of_atoms": 0.364, "formation_energy_eV_per_atom": -0.658, "structure_is_from": "the Materials Project"}, {"formula": "IrBr3", "space_group": "C2/m", "share_of_atoms": 0.364, "formation_energy_eV_per_atom": -0.386, "structure_is_from": "the Materials Project"}, {"formula": "FeBr2", "space_group": "P-3m1", "share_of_atoms": 0.273, "formation_energy_eV_per_atom": -0.838, "structure_is_from": "the Materials Project"}], "energy_above_that_mixture_meV_per_atom": 98}, "notes_on_the_results": {"notes": ["The crystal's relaxation began in space group C2/m with 11 atoms in the primitive cell, and didn't keep that symmetry.", "Through its 4 Br, each Fe shares an edge with 1 Ir, and a corner with 1 Ir. Through its 6 Br, Ir shares edges with 2 Fe, and corners with 2 Fe.", "The strongest bonds, judged by their lengths, form chains, and the shortest contact between those is Br–Br at 3.58 Å.", "Occupations of the d shells' natural orbitals, out of 1 for each spin, with U = 2.5 eV on Fe: Fe2, majority 1.00 × 3, 0.99 × 2 and minority 0.97, 0.12, 0.11, 0.08, 0.05; Fe1, majority 1.00 × 5 and minority 0.31, 0.27 × 2, 0.13, 0.10.", "The electrons with a U may settle in several states, and this is the lowest that a search found in this cell. The orbitals with a U have less symmetry than the starting structure, and the atoms were free to follow."]}, "run_times": {"relaxation_and_ground_state": ["The learned potential PET-OMat, first guess at the structure, which DFT may not use (11 atoms): 11 s on 4 vCPUs (Intel Xeon).", "r²SCAN+U+rVV10 single point, 12 runs: from 15 s (11 atoms, 48 k-points, light settings) to 33 s (11 atoms, 30 k-points, spin-polarised) on 4 vCPUs (Intel Xeon), summing to 5.0 min.", "r²SCAN+U+rVV10 single point, 17 runs (spin-polarised): from 9 s (11 atoms, 48 k-points, light settings) to 33 s (22 atoms, 24 k-points, light settings) on 16 vCPUs, summing to 5.5 min.", "r²SCAN+U+rVV10 search for the lowest filling of the orbitals, 3 runs (spin-polarised, light settings): from 54 s (22 atoms, 4 k-points) to 4.5 min (11 atoms, 9 k-points) on 4 vCPUs (Intel Xeon), summing to 7.5 min.", "r²SCAN+U+rVV10 relaxation, 7 runs (spin-polarised): from 14 s (11 atoms, 72 k-points, 2 steps) to 73 s (22 atoms, 64 k-points, 6 steps) on 16 vCPUs (Intel Xeon), summing to 4.6 min.", "r²SCAN+U+rVV10 single point with band energies, 3 runs (22 atoms, spin-polarised): from 27 s (24 k-points, bands at 10 k-points) to 2.2 min (64 k-points, bands at 93 k-points) on 16 vCPUs (Intel Xeon), summing to 3.9 min.", "r²SCAN+U+rVV10+SOC single point with band energies (22 atoms, 24 k-points, bands at 10 k-points): 69 s on 16 vCPUs (Intel Xeon).", "Together these used 4.9 vCPU-hours."]}}